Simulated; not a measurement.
{"material": "Two layers of WSSe (S–W–Se from the bottom), antiparallel", "series": ["One layer on WSSe (S–W–Se from the bottom), antiparallel, on a common lattice: the upper layer changes", "WSSe (S–W–Se from the bottom) on one layer, antiparallel, on a common lattice: the lower layer changes"], "method": "Plane-wave PAW DFT in VASP, with static nuclei and a dipole correction, for a free-standing stack. It's relaxed in r²SCAN+rVV10 at 380 eV and 12×12 k-points, and again in each of rev-vdW-DF2, optB86b-vdW and LDA, on that method's own lattice. The lattice is the lone layer's. HSE06-D3(BJ) gives single points on the r²SCAN+rVV10 structures, at 350 eV and 9×9 k-points. Levels are generalised Kohn–Sham ones, on the mesh and the lines of symmetry, or for HSE06 on its mesh and at the main method's edges and valleys. Spin–orbit coupling is left out unless it's named, and starts with spin were tried in r²SCAN+rVV10. Each layer's type of structure is assumed, and it may never have been made in that form. The whole upper layer is shifted along the cell's long diagonal, and at each shift only its mean place in the plane is held. Each stacking keeps its symmetry, which in the hollows is threefold. Barriers and stresses are read from a Fourier series through those energies and slopes. Real bilayers switch by moving their walls, so the barrier gives no coercive field. The FFT grids are set by hand, so that compared runs share them, and VASP warns wherever one is under its accurate size.", "definitions": "In the eclipsed stacking the facing anions lie over each other, and the hollow ones are a third and two thirds of the cell's long diagonal from it. A stacking's letters are its planes' sites from the bottom, with capitals for the anions and a space between layers. Two layers are parallel if the sites run the same way from the first plane of each to its second. The binding energy is against the layers alone on the same lattice, per area of one interface, and a spacing is between the facing planes of atoms. The potential's step is the electrostatic potential in the vacuum above less that below, and so is positive where the dipole points up. An electron's vacuum level is that much higher below than above. The polarisation is the dipole per area, which is ε₀ times the step. The moved electrons are those that cross the middle of a gap as the layers are put together.", "known_errors": ["Against measurements, r²SCAN+rVV10's mean absolute error, as a share of their mean, is 16% for the steps of BN's and four dichalcogenides' parallel stacks of 2 to 6 layers (chiefly Wang et al., arXiv:2108.07659, and Cao et al., arXiv:2407.20303; 14 values, mostly too low; 18% in changes between like cases, with 13 of 16 the right way; mark met); 2.8% for a BN bilayer's steps up to 1.7 GPa (arXiv:2609.30491; 5 values, mostly too high; 13% in changes between like cases, with 10 of 10 the right way; mark met); 6% for the splittings at K between the layers of WSe₂ (2 values; 36% in changes between like cases, with 1 of 1 the right way; mark met); 7% for bilayers' shear modes (10 values, mostly too low; 29% in changes between like cases, with 4 of 4 the right way; mark met); 6% for their breathing modes (7 values, mostly too low; 48% in changes between like cases, with 5 of 5 the right way; mark met); 51% for a shear wall's width in WS₂ (Weston et al., arXiv:1911.12664, who don't define it; 1 value, too high; mark missed); 0.3% for hexagonal layers' lattice constants, against their bulk crystals' (11 values, mostly too high; 2.2% in changes between like cases, with 53 of 53 the right way; mark met); 1.6% for the distances between layers' middles, against their bulk crystals' (13 values, mostly too high; 3.4% in changes between like cases, with 67 of 67 the right way; mark met). The marks are our own, and were set beforehand.", "Barriers and binding energies weren't checked against measurements. In an early sample of these bilayers, the bridge's energy differs from the RPA's by 6% (40 cases, and 30% at worst) in r²SCAN+rVV10, and by 77% (40 cases, mostly above, and 124% at worst) in HSE06-D3(BJ). Neither the RPA nor HSE06-D3(BJ) has its own spacings, on which that energy depends steeply.", "The LDA has no long-range dispersion. Its binding energies in an early sample of bilayers differ from r²SCAN+rVV10's by 34% (144 cases, mostly below, and 50% at worst).", "In an early sample, Quantum ESPRESSO differs from VASP by 7% (47 cases, mostly below, and at worst −9.9 against +1.9 mV) in the step, and 11% (56 cases, mostly below, and 18% at worst) in the bridge's energy. Each such percentage is the sum of the differences' sizes over the sum of the values'. A later case can differ by more than the sample's worst.", "A Janus layer's own step differs between the codes through Quantum ESPRESSO's potentials, which were made for PBE. In one MoSSe layer its step is 11% under VASP's with PseudoDojo's and 5% over with SG15's, while harder potentials move VASP's by under 2%.", "Band edges and gaps weren't checked against measurements. These methods' gaps, HSE06's included, are usually under a free layer's quasiparticle gap."], "layers_from_the_bottom": [{"layer": "WSSe (S–W–Se from the bottom)", "structure": "trigonal prismatic (H)", "r²SCAN+rVV10": {"own_lattice_constant_A": 3.237, "strain_percent": 0.0, "size_of_its_own_step_V": 0.716}}], "symmetry": "The two hollow stackings aren't related by symmetry, so they can differ in energy, and their dipoles needn't be opposite.", "lattice_constant_A": {"r²SCAN+rVV10": 3.237, "rev-vdW-DF2": 3.234, "optB86b-vdW": 3.232, "LDA": 3.191}, "binding_energy_in_the_lower_hollow_meV_per_A2": {"r²SCAN+rVV10": 22.05, "LDA": 13.26}, "stackings": {"first hollow": {"sites": "AbA BaB", "spacing_A": {"r²SCAN+rVV10": 3.202, "rev-vdW-DF2": 3.115, "optB86b-vdW": 3.133, "LDA": 3.004}, "potential's_step_mV": {"r²SCAN+rVV10": 1368.5, "rev-vdW-DF2": 1365.5, "optB86b-vdW": 1375.8, "LDA": 1301.4, "HSE06-D3(BJ)": 1445.2}, "upward_force_left_on_the_upper_layer_eV_per_A_per_cell": {"HSE06-D3(BJ)": -0.153}, "electrons_moved_up_1e12_per_cm2": {"r²SCAN+rVV10": [1.96]}, "shear_mode_of_rigid_layers_per_cm": {"r²SCAN+rVV10": 15.8, "rev-vdW-DF2": 16.7, "optB86b-vdW": 16.3, "LDA": 18.7}, "breathing_mode_of_rigid_layers_per_cm": {"r²SCAN+rVV10": 27.8, "rev-vdW-DF2": 28.9, "optB86b-vdW": 28.1, "LDA": 29.6}, "gap_eV": {"r²SCAN+rVV10": 1.071, "rev-vdW-DF2": 1.027, "rev-vdW-DF2 with spin–orbit coupling": 0.773, "optB86b-vdW": 1.043, "LDA": 1.028, "HSE06": 1.423}, "valence_and_conduction_edges_against_the_vacuum_above_eV": {"r²SCAN+rVV10": [-4.537, -3.466], "rev-vdW-DF2": [-4.583, -3.555], "rev-vdW-DF2 with spin–orbit coupling": [-4.441, -3.668], "optB86b-vdW": [-4.537, -3.495], "LDA": [-4.618, -3.59], "HSE06": [-4.683, -3.26]}, "their_places": {"r²SCAN+rVV10": ["Γ, with 83% and 17% on the layers from the bottom", "K, with 0% and 100% on the layers from the bottom"], "rev-vdW-DF2 with spin–orbit coupling": ["K, with 99% and 1% on the layers from the bottom", "0.55 of the way from Γ to K, with 8% and 92% on the layers from the bottom"], "HSE06": ["Γ, with 83% and 17% on the layers from the bottom", "K, with 0% and 100% on the layers from the bottom"]}}, "second hollow": {"sites": "AbA CbC", "energy_over_the_first_hollow_meV_per_cell": {"r²SCAN+rVV10": 19.91, "optB86b-vdW": 21.18, "LDA": 32.86, "HSE06-D3(BJ)": 29.32}, "spacing_A": {"r²SCAN+rVV10": 3.291, "rev-vdW-DF2": 3.208, "optB86b-vdW": 3.226, "LDA": 3.15}, "potential's_step_mV": {"r²SCAN+rVV10": 1355.0, "rev-vdW-DF2": 1350.2, "optB86b-vdW": 1361.7, "LDA": 1287.0, "HSE06-D3(BJ)": 1434.2}, "upward_force_left_on_the_upper_layer_eV_per_A_per_cell": {"HSE06-D3(BJ)": -0.141}, "electrons_moved_up_1e12_per_cm2": {"r²SCAN+rVV10": [2.36]}, "shear_mode_of_rigid_layers_per_cm": {"r²SCAN+rVV10": 11.0, "rev-vdW-DF2": 11.3, "optB86b-vdW": 11.1, "LDA": 10.4}, "breathing_mode_of_rigid_layers_per_cm": {"r²SCAN+rVV10": 24.8, "rev-vdW-DF2": 25.2, "optB86b-vdW": 24.9, "LDA": 23.0}, "gap_eV": {"r²SCAN+rVV10": 1.096, "rev-vdW-DF2": 1.081, "rev-vdW-DF2 with spin–orbit coupling": 0.79, "optB86b-vdW": 1.094, "LDA": 1.123, "HSE06": 1.449}, "valence_and_conduction_edges_against_the_vacuum_above_eV": {"r²SCAN+rVV10": [-4.565, -3.469], "rev-vdW-DF2": [-4.615, -3.534], "rev-vdW-DF2 with spin–orbit coupling": [-4.436, -3.646], "optB86b-vdW": [-4.569, -3.475], "LDA": [-4.682, -3.559], "HSE06": [-4.711, -3.263]}, "their_places": {"r²SCAN+rVV10": ["Γ, with 84% and 16% on the layers from the bottom", "K, with 0% and 100% on the layers from the bottom"], "rev-vdW-DF2 with spin–orbit coupling": ["K, with 99% and 1% on the layers from the bottom", "0.55 of the way from Γ to K, with 7% and 93% on the layers from the bottom"], "HSE06": ["Γ, with 84% and 16% on the layers from the bottom", "K, with 0% and 100% on the layers from the bottom"]}}, "bridge": {"sites": "midway between the hollows", "energy_over_the_first_hollow_meV_per_cell": {"r²SCAN+rVV10": 21.82, "LDA": 30.15, "HSE06-D3(BJ)": 36.86}, "spacing_A": {"r²SCAN+rVV10": 3.332, "LDA": 3.186}, "potential's_step_mV": {"r²SCAN+rVV10": 1367.1, "LDA": 1303.6, "HSE06-D3(BJ)": 1444.5}, "upward_force_left_on_the_upper_layer_eV_per_A_per_cell": {"HSE06-D3(BJ)": -0.139}}, "eclipsed": {"sites": "AbA AcA", "energy_over_the_first_hollow_meV_per_cell": {"r²SCAN+rVV10": 69.5, "optB86b-vdW": 69.15, "LDA": 69.58, "HSE06-D3(BJ)": 129.09}, "spacing_A": {"r²SCAN+rVV10": 3.766, "rev-vdW-DF2": 3.681, "optB86b-vdW": 3.689, "LDA": 3.686}, "potential's_step_mV": {"r²SCAN+rVV10": 1393.0, "rev-vdW-DF2": 1397.7, "optB86b-vdW": 1408.2, "LDA": 1345.2, "HSE06-D3(BJ)": 1467.2}, "upward_force_left_on_the_upper_layer_eV_per_A_per_cell": {"HSE06-D3(BJ)": -0.119}}}, "sliding_between_the_hollows": {"change_in_the_step_from_the_first_to_the_second_mV": {"r²SCAN+rVV10": -13.5, "rev-vdW-DF2": -15.3, "optB86b-vdW": -14.0, "LDA": -14.4, "HSE06-D3(BJ)": -11.0}, "half_the_change_in_polarisation_pC_per_m": {"r²SCAN+rVV10": 0.06, "rev-vdW-DF2": 0.068, "optB86b-vdW": 0.062, "LDA": 0.064, "HSE06-D3(BJ)": 0.049}, "methods_agree_on_that_change's_sign": "yes", "methods_agree_on_the_lower_hollow": "yes", "barrier_from_the_lower_hollow_meV_per_cell": {"r²SCAN+rVV10": 23.94, "LDA": 35.05}, "barrier_from_the_lower_hollow_meV_per_A2": {"r²SCAN+rVV10": 2.638, "LDA": 3.975}, "barrier_from_the_higher_hollow_meV_per_cell": {"r²SCAN+rVV10": 4.02, "LDA": 2.19}, "largest_shear_stress_out_of_the_lower_hollow_MPa": {"r²SCAN+rVV10": 565.0, "optB86b-vdW": 595.0, "LDA": 804.0}}, "r²SCAN+rVV10_along_the_long_diagonal": {"shift_from_the_eclipsed_stacking_A": [0.0, 0.934, 1.869, 2.336, 2.803, 3.27, 3.737, 4.672], "energy_meV_per_cell": [69.5, 44.29, 0.0, 9.95, 21.82, 23.28, 19.91, 48.23], "spacing_A": [3.766, 3.53, 3.202, 3.262, 3.332, 3.326, 3.291, 3.557], "potential's_step_mV": [1393.0, 1381.2, 1368.5, 1369.3, 1367.1, 1360.4, 1355.0, 1378.8]}, "r²SCAN+rVV10_structure_in_the_first_hollow": {"cell_A": [[2.803, -1.6183, 0.0], [2.803, 1.6183, 0.0], [0.0, 0.0, 24.0]], "fractional_positions": {"S": "0.0000 0.0000 0.2986; 0.3333 0.3333 0.5667", "W": "0.3333 0.3333 0.3624; 0.0000 0.0000 0.6306", "Se": "0.0000 0.0000 0.4333; 0.3333 0.3333 0.7014"}}, "run_times": ["r²SCAN+rVV10 relaxation in VASP, 6 runs (3 to 6 atoms): 49 to 431 s each on 8 vCPUs (AMD EPYC, Intel Xeon).", "r²SCAN+rVV10 relaxation in VASP, 6 runs (6 atoms): 267 to 474 s each on 16 vCPUs (AMD EPYC, Intel Xeon).", "r²SCAN+rVV10 single point and bands in VASP, 2 runs (6 atoms): 127 to 283 s each on 16 vCPUs (AMD EPYC).", "r²SCAN+rVV10 single points in VASP, 2 runs (6 atoms): 449 to 504 s each on 8 vCPUs (Intel Xeon).", "rev-vdW-DF2 relaxation in VASP, 10 runs (3 to 6 atoms): 37 to 368 s each on 8 vCPUs (AMD EPYC, Intel Xeon).", "rev-vdW-DF2 single point and bands in VASP, 2 runs (6 atoms): 112 to 124 s each on 8 vCPUs (AMD EPYC).", "rev-vdW-DF2 single point and bands with spin–orbit coupling in VASP, 2 runs (6 atoms): 256 to 445 s each on 16 vCPUs (AMD EPYC).", "rev-vdW-DF2 single points in VASP, 2 runs (6 atoms): 302 to 361 s each on 8 vCPUs (AMD EPYC, Intel Xeon).", "optB86b-vdW relaxation in VASP, 10 runs (3 to 6 atoms): 33 to 336 s each on 8 vCPUs (AMD EPYC, Intel Xeon).", "optB86b-vdW single point and bands in VASP, 2 runs (6 atoms): 89 to 107 s each on 8 vCPUs (AMD EPYC, Intel Xeon).", "optB86b-vdW single points in VASP, 2 runs (6 atoms): 203 to 268 s each on 8 vCPUs (AMD EPYC).", "LDA relaxation in VASP, 10 runs (3 to 6 atoms): 24 to 280 s each on 8 vCPUs (AMD EPYC, Intel Xeon).", "LDA single point and bands in VASP, 2 runs (6 atoms): 67 to 86 s each on 8 vCPUs (AMD EPYC, Intel Xeon).", "LDA single points in VASP, 2 runs (6 atoms): 200 to 221 s each on 8 vCPUs (AMD EPYC, Intel Xeon).", "HSE06-D3(BJ) single point in VASP, 4 runs (6 atoms): 502 to 1,210 s each on 32 vCPUs (AMD EPYC).", "r²SCAN+rVV10 single points with spin in VASP, 2 runs (6 atoms): 448 to 517 s each on 8 vCPUs (AMD EPYC).", "r²SCAN+rVV10 single points of the layers, together and alone, in VASP, 2 runs (6 atoms): 189 to 219 s each on 8 vCPUs (AMD EPYC)."]}